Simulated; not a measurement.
{"formula": "In2Te5", "space_group": "Cc", "property": "Raman spectrum", "method": {"name": "harmonic modes at Γ, from force constants by displacements in r²SCAN+rVV10, and Born charges and Raman tensors by perturbation theory in r²SCAN, with Placzek's formula for a powder's areas at 532 nm and 300 K, off resonance", "program": "The DFT code, with our own scripts for the modes, their symmetries and their areas", "known_error": "In our tests on 40 insulators, half of 110 measured Raman lines were met within 1.4%, and nine in ten within 7%."}, "notes": ["Strongest means of largest area. Widths aren't calculated, and a narrow line may stand taller.", "Only a few kinds of bond are examined in naming a mode's motion, so it may also stretch others.", "Polar modes are given at their transverse frequencies, with only the Raman area that is scattered within about 15 cm⁻¹ of those. Their longitudinal and oblique waves scatter at other frequencies, and are left out of the lines, the total and the shares.", "The values leave out spin–orbit coupling.", "The remaining notes are on the crystal's structure and ground state.", "Without spin–orbit coupling, a narrow gap in r²SCAN+rVV10 of a compound of Sb, Te, Hg or Tl can be too wide as well as too narrow."], "caution": "Some of these results are doubtful; see the notes after them.", "values": {"lines_allowed_by_symmetry": 39, "strongest_line_cm-1": null, "strongest_line_percent_of_area": null, "strongest_line_efficiency_1e-9_per_cm_per_sr": null, "total_efficiency_1e-9_per_cm_per_sr": null, "lines": [{"frequency_cm-1": 18, "symmetry": "A″", "area_percent_of_strongest": null, "kinetic_energy_and_motion": "Te 65%, In 35%"}, {"frequency_cm-1": 20, "symmetry": "A′", "area_percent_of_strongest": null, "kinetic_energy_and_motion": "Te 71%, In 29%"}, {"frequency_cm-1": 32, "symmetry": "A′", "area_percent_of_strongest": null, "kinetic_energy_and_motion": "Te 75%, In 25%"}, {"frequency_cm-1": 33, "symmetry": "A′", "area_percent_of_strongest": null, "kinetic_energy_and_motion": "Te 67%, In 33%"}, {"frequency_cm-1": 34, "symmetry": "A″", "area_percent_of_strongest": null, "kinetic_energy_and_motion": "Te 57%, In 43%"}, {"frequency_cm-1": 36, "symmetry": "A″", "area_percent_of_strongest": null, "kinetic_energy_and_motion": "Te 68%, In 32%"}, {"frequency_cm-1": 37, "symmetry": "A′", "area_percent_of_strongest": null, "kinetic_energy_and_motion": "Te 81%, In 19%"}, {"frequency_cm-1": 39, "symmetry": "A″", "area_percent_of_strongest": null, "kinetic_energy_and_motion": "Te 84%, In 16%"}, {"frequency_cm-1": 40, "symmetry": "A″", "area_percent_of_strongest": null, "kinetic_energy_and_motion": "Te 89%"}, {"frequency_cm-1": 49, "symmetry": "A′", "area_percent_of_strongest": null, "kinetic_energy_and_motion": "Te 89%; stretches Te–Te"}, {"frequency_cm-1": 51, "symmetry": "A″", "area_percent_of_strongest": null, "kinetic_energy_and_motion": "In 53%, Te 47%"}, {"frequency_cm-1": 51, "symmetry": "A′", "area_percent_of_strongest": null, "kinetic_energy_and_motion": "Te 51%, In 49%"}, {"frequency_cm-1": 66, "symmetry": "A″", "area_percent_of_strongest": null, "kinetic_energy_and_motion": "Te 84%, In 16%; stretches Te–Te"}, {"frequency_cm-1": 66, "symmetry": "A′", "area_percent_of_strongest": null, "kinetic_energy_and_motion": "Te 55%, In 45%"}, {"frequency_cm-1": 69, "symmetry": "A″", "area_percent_of_strongest": null, "kinetic_energy_and_motion": "Te 72%, In 28%"}, {"frequency_cm-1": 83, "symmetry": "A′", "area_percent_of_strongest": null, "kinetic_energy_and_motion": "Te 94%"}, {"frequency_cm-1": 83, "symmetry": "A″", "area_percent_of_strongest": null, "kinetic_energy_and_motion": "Te 93%"}, {"frequency_cm-1": 92, "symmetry": "A″", "area_percent_of_strongest": null, "kinetic_energy_and_motion": "Te 99%; stretches Te–Te"}, {"frequency_cm-1": 94, "symmetry": "A′", "area_percent_of_strongest": null, "kinetic_energy_and_motion": "Te 100%; stretches Te–Te"}, {"frequency_cm-1": 108, "symmetry": "A′", "area_percent_of_strongest": null, "kinetic_energy_and_motion": "Te 87%"}, {"frequency_cm-1": 109, "symmetry": "A″", "area_percent_of_strongest": null, "kinetic_energy_and_motion": "Te 88%"}, {"frequency_cm-1": 114, "symmetry": "A′", "area_percent_of_strongest": null, "kinetic_energy_and_motion": "Te 95%; stretches Te–Te"}, {"frequency_cm-1": 116, "symmetry": "A″", "area_percent_of_strongest": null, "kinetic_energy_and_motion": "Te 99%; stretches Te–Te"}, {"frequency_cm-1": 125, "symmetry": "A′", "area_percent_of_strongest": null, "kinetic_energy_and_motion": "Te 74%, In 26%; stretches In–Te"}, {"frequency_cm-1": 125, "symmetry": "A″", "area_percent_of_strongest": null, "kinetic_energy_and_motion": "Te 69%, In 31%; stretches In–Te"}, {"frequency_cm-1": 130, "symmetry": "A″", "area_percent_of_strongest": null, "kinetic_energy_and_motion": "Te 82%, In 18%; stretches In–Te"}, {"frequency_cm-1": 132, "symmetry": "A′", "area_percent_of_strongest": null, "kinetic_energy_and_motion": "Te 83%, In 17%; stretches In–Te"}, {"frequency_cm-1": 139, "symmetry": "A′", "area_percent_of_strongest": null, "kinetic_energy_and_motion": "Te 82%, In 18%; stretches Te–Te"}, {"frequency_cm-1": 139, "symmetry": "A″", "area_percent_of_strongest": null, "kinetic_energy_and_motion": "Te 51%, In 49%; stretches In–Te"}, {"frequency_cm-1": 139, "symmetry": "A′", "area_percent_of_strongest": null, "kinetic_energy_and_motion": "Te 65%, In 35%; stretches In–Te"}, {"frequency_cm-1": 142, "symmetry": "A″", "area_percent_of_strongest": null, "kinetic_energy_and_motion": "Te 65%, In 35%; stretches In–Te"}, {"frequency_cm-1": 143, "symmetry": "A′", "area_percent_of_strongest": null, "kinetic_energy_and_motion": "Te 55%, In 45%; stretches In–Te"}, {"frequency_cm-1": 144, "symmetry": "A″", "area_percent_of_strongest": null, "kinetic_energy_and_motion": "Te 81%, In 19%; stretches Te–Te and In–Te"}, {"frequency_cm-1": 159, "symmetry": "A′", "area_percent_of_strongest": null, "kinetic_energy_and_motion": "Te 54%, In 46%; stretches In–Te"}, {"frequency_cm-1": 168, "symmetry": "A″", "area_percent_of_strongest": null, "kinetic_energy_and_motion": "Te 57%, In 43%; stretches In–Te"}, {"frequency_cm-1": 193, "symmetry": "A″", "area_percent_of_strongest": null, "kinetic_energy_and_motion": "In 57%, Te 43%; stretches In–Te"}, {"frequency_cm-1": 193, "symmetry": "A′", "area_percent_of_strongest": null, "kinetic_energy_and_motion": "In 57%, Te 43%; stretches In–Te"}, {"frequency_cm-1": 203, "symmetry": "A″", "area_percent_of_strongest": null, "kinetic_energy_and_motion": "In 67%, Te 33%; stretches In–Te"}, {"frequency_cm-1": 204, "symmetry": "A′", "area_percent_of_strongest": null, "kinetic_energy_and_motion": "In 67%, Te 33%; stretches In–Te"}], "optical_modes_by_where_symmetry_allows_them": {"Raman and infrared": "19A′ + 20A″"}, "mean_electronic_permittivity": 11.93}, "structure": {"cell": {"a": 4.333, "b": 16.617, "c": 13.64, "beta": 91.17}, "sites": [["In", "4a", 0, 0.0026, 0], ["In", "4a", 0.0111, 0.3845, 0.1692], ["Te", "4a", 0.0116, 0.0102, 0.7115], ["Te", "4a", 0.024, 0.3065, 0.5897], ["Te", "4a", 0.4674, 0.3408, 0.4366], ["Te", "4a", 0.4879, 0.2701, 0.7404], ["Te", "4a", 0.4957, 0.1026, 0.458]], "relaxed_in": "r²SCAN+rVV10", "starting_structure": "a calculated one from the Materials Project"}, "ground_state": {"method": "r²SCAN+rVV10", "program": "dft", "energy_above_hull_meV_per_atom": 0, "magnetic_order": "none"}, "notes_on_the_results": {"notes": ["The program's own bound on the numerical error of the Raman tensors, in r²SCAN, stayed over a quarter of their largest entry on the meshes that were tried. So the lines' areas are unsettled, and nothing that rests on them counts as a value.", "Its lines under 50 cm⁻¹ aren't counted among the strongest, in the shares or in the efficiencies. They lie close to the laser's own line, and their areas go nearly as the inverse square of an unsure frequency. As calculated, and in percent of the strongest line above 50 cm⁻¹, those areas are 2 at 18, 40 at 20, 46 at 32, 17 at 33, 2 at 34, 8 at 36, 5 at 37, 13 at 39, 2 at 40 and 134 at 49 cm⁻¹.", "By the unsettled areas, the line of largest area above 50 cm⁻¹, at 114 cm⁻¹ and of symmetry A′, has an efficiency of 59994 × 10⁻⁹ per cm and steradian, and 27% of the area of all the transverse lines above 50 cm⁻¹. Together, they have 218880 × 10⁻⁹ per cm and steradian.", "The line at 132 cm⁻¹ is 81% as strong as the strongest, so a small error could make them change places.", "In the vibration at 114 cm⁻¹, with the largest move of an atom taken as 0.1 Å, the first-order changes of length include −0.01 to +0.05 Å for In–Te (2.75 to 2.89 Å long, and changing most at 2.89) and −0.11 to −0.02 Å for Te–Te (2.91 to 3.21 Å long, and changing most at 2.92).", "For the three strongest lines above 50 cm⁻¹ by the unsettled areas, the sites with at least 15% of the kinetic energy are: Te3 (47%) and Te4 (36%) in the A′ line at 114 cm⁻¹; Te1 (33%) and Te5 (32%) in the A′ line at 132 cm⁻¹; In2 (25%), In1 (23%), Te1 (23%) and Te5 (19%) in the A′ line at 51 cm⁻¹. An element's sites are numbered in the structure's order.", "The Raman tensors hadn't settled with the k-points and the real-space grids. The DFT code bounds their error by 138% of the largest entry, and a strength goes as their square.", "With a least direct gap of only 1.27 eV in r²SCAN+rVV10, the Raman strengths are rough, and in our test a gap of 1.2 eV gave ZnO the wrong strongest line. They grow fast as a gap narrows, so any error in the gap shows in them, and a laser of 2.33 eV that is near the real gap, or above it, gives other strengths, by resonance.", "The lowest frequency is too near zero to tell whether the crystal would distort, since for such a vibration a real one under 20 cm⁻¹ can't be told from an imaginary one.", "A separate calculation of its harmonic spectrum, by frozen waves, found no imaginary mode at its own wavevectors."]}, "run_times": {"this_property": ["r²SCAN+rVV10 finite-difference Γ-point phonons with their ground state, 2 runs (14 atoms): 7.8 min (81 k-points) and 24 min (180 k-points) on 16 vCPUs (AMD EPYC).", "r²SCAN DFPT permittivity and Born charges with their ground state (14 atoms, 81 k-points, 300-point k-mesh for the density and further k-points of its own for the field's response): 7.0 min on 16 vCPUs (AMD EPYC).", "r²SCAN DFPT Raman tensors and χ⁽²⁾ with their ground state (14 atoms, 24 k-points, 96-point k-mesh for the field's response in a reduced basis): 90 min on 16 vCPUs (Intel Xeon).", "r²SCAN DFPT Raman tensors and χ⁽²⁾ with their ground state, stopped by an error (14 atoms, 147 k-points): 17 min on 16 vCPUs (Intel Xeon).", "Together these used 39 vCPU-hours."]}}